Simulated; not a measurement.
{"formula": "Ta2P", "space_group": "Pnnm", "property": "Bader charges", "method": {"name": "r²SCAN, with Bader's analysis of the density", "program": "our DFT code", "known_error": "In our tests on over 100 crystals, our DFT code's and VASP's mean charges of an element differed by 0.01 e in the median, and by about 0.3 e at most, in perchlorates, where our DFT code's match a calculation with all the electrons."}, "notes": ["Sites are numbered by element in the order of the structure's list, and are given only where an element's atoms differ by 0.05 e or more.", "A Bader charge is not an oxidation state: in a salt it's usually smaller, and in an alloy it also counts how the atoms share the space.", "Our own script averages the atoms' charges, and gives any maximum of the density on a bond between two like atoms of a non-metal or metalloid to those atoms.", "Electrons between the atoms, as in an electride, count as an atom's unless the density has a maximum there.", "The values leave out spin–orbit coupling."], "values": {"mean_charges_e": {"Ta": 0.82, "P": -1.63}, "charges_of_unlike_sites_e": {"Ta1": 0.58, "Ta2": 0.54, "Ta3": 1.06, "Ta4": 0.88, "Ta5": 0.84, "Ta6": 1.0, "P1": -1.61, "P2": -1.56, "P3": -1.73}, "mean_basin_volumes_Å3": {"Ta": 15.1, "P": 17.1}}, "structure": {"cell": {"a": 11.572, "b": 14.433, "c": 3.406}, "sites": [["Ta", "4g", 0.0294, 0.1098, 0], ["Ta", "4g", 0.088, 0.5798, 0], ["Ta", "4g", 0.3049, 0.7055, 0], ["Ta", "4g", 0.3487, 0.4774, 0], ["Ta", "4g", 0.3788, 0.9228, 0], ["Ta", "4g", 0.4201, 0.2451, 0], ["P", "4g", 0.076, 0.2951, 0], ["P", "4g", 0.1851, 0.8486, 0], ["P", "4g", 0.2548, 0.084, 0]], "relaxed_in": "r²SCAN", "starting_structure": "a calculated one from the Materials Project"}, "ground_state": {"method": "r²SCAN", "program": "our DFT code", "energy_above_hull_meV_per_atom": 0, "magnetic_order": "none"}, "run_times": {"this_property": ["Our DFT code, r²SCAN single point with Bader charges (36 atoms, 180 k-points): 64 s on 16 vCPUs (AMD EPYC)."]}}